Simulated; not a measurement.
{"formula": "La3FeGaS7", "space_group": "P6_3", "property": "dielectric response", "method": {"name": "r²SCAN finite displacements for the vibrations and the Born charges, by forces and Berry phases, and HSE06 perturbation theory for the electronic permittivity, at 0 K, in its magnetic order and averaged over that order's domains", "program": "dft", "known_error": "In our tests of this method on magnetic insulators in which HSE06 gave a value, most of them with a U, the electronic permittivity was typically 5% from the measured one (12 crystals, whose mean errors reached 10%), and the static one typically 7% (15, many measured at room temperature, whose mean errors reached 21%)."}, "notes": ["The indices and the reflectance, at normal incidence, hold well below the gap and above the vibrations, and the polarisability is by Clausius and Mossotti's relation. A single permittivity is a mean over directions, and the single index and the reflectance follow from the mean electronic permittivity. The principal indices are listed lowest first, and the birefringence is their spread.", "Tensors have x along a and y in the plane of a and b, and a Born tensor is that of the atom at its site's listed position, with a row for each direction of the field. An element's sites are numbered in the structure's order.", "The listed frequencies are harmonic, at Γ and transverse, with each degenerate set given once. Stability away from Γ wasn't calculated.", "The static permittivity is for a cell that keeps its shape, so it leaves out any part from a piezoelectric strain.", "The remaining notes are on the crystal's structure and ground state.", "r²SCAN can choose the wrong magnetic order, or give one to a crystal that really has none."], "caution": "Some of these results are doubtful; see the notes after them.", "structure": {"cell": {"a": 10.194, "c": 6.095}, "sites": [["La", "6c", 0.1426, 0.3738, 0], ["Fe", "2a", 0, 0, 0.207], ["Ga", "2b", "1/3", "2/3", 0.5801], ["S", "2b", "1/3", "2/3", 0.2133], ["S", "6c", 0.0886, 0.2287, 0.451], ["S", "6c", 0.0983, 0.5791, 0.7264]], "relaxed_in": "r²SCAN", "starting_structure": "a measured one from the Crystallography Open Database"}, "values": {"static_permittivity": 17.9, "electronic_permittivity": 6.31, "ionic_permittivity": 11.6, "refractive_index": 2.51, "principal_refractive_indices": [2.507, 2.507, 2.525], "birefringence": 0.018, "reflectance_below_the_gap": 0.185, "electronic_polarisability_Å3_per_formula_unit": 41.9, "static_permittivity_tensor": [[16.3, 0, 0], [0, 16.3, 0], [0, 0, 21.1]], "electronic_permittivity_tensor": [[6.28, 0, 0], [0, 6.28, 0], [0, 0, 6.38]], "born_charges_e": [{"site": "La", "mean": 4.32, "tensor": [[3.61, -0.25, -0.32], [-0.15, 5.54, -0.62], [-0.27, -0.05, 3.81]]}, {"site": "Fe", "mean": 1.92, "tensor": [[1.53, -0.03, 0], [0.03, 1.53, 0], [0, 0, 2.7]]}, {"site": "Ga", "mean": 2.63, "tensor": [[2.43, 0.1, 0], [-0.1, 2.43, 0], [0, 0, 3.02]]}, {"site": "S1", "mean": -2.48, "tensor": [[-2.33, 0.01, 0], [-0.01, -2.33, 0], [0, 0, -2.78]]}, {"site": "S2", "mean": -2.55, "tensor": [[-2.63, -0.01, -0.09], [-0.14, -2.24, 0.26], [0.01, 0.19, -2.79]]}, {"site": "S3", "mean": -2.46, "tensor": [[-2.8, 0.29, -0.26], [0.37, -2.58, 0.19], [-0.36, 0.14, -1.99]]}], "infrared_active_frequencies_cm-1": [50, 71, 78, 93, 110, 126, 137, 146, 148, 168, 188, 191, 201, 218, 221, 234, 253, 268, 289, 333, 341, 377], "permittivity_that_each_adds": [0.45, 0.12, 0.65, 0.06, 0.07, 1.53, 0.66, 2.45, 0.61, 0.01, 2.46, 0.07, 0.37, 0.12, 0.11, 0.32, 1.08, 0.06, 0.01, 0.23, 0.0, 0.11], "other_optical_frequencies_cm-1": [70, 79, 80, 86, 99, 112, 121, 136, 157, 168, 175, 180, 189, 213, 218, 237, 247, 250, 251, 266, 278, 343, 344, 378], "highest_polar_longitudinal_frequency_cm-1": 392}, "ground_state": {"method": "r²SCAN", "program": "dft", "energy_above_hull_meV_per_atom": 0, "magnetic_order": "antiferromagnetic", "kind_of_order_is_decided_in_this_method": false}, "notes_on_the_results": {"notes": ["Perturbation theory here doesn't take r²SCAN with spin, so the electronic permittivity is HSE06's, on the same structure. The field's k-mesh was a little too coarse. So HSE06's response is corrected by half of the change that PBEsol+U shows from that mesh to a converged one, since HSE06's electronic permittivity changed by about that share in our tests. Uncorrected, the mean electronic permittivity is 6.22.", "Of the 11.6 that the ions add to the mean permittivity, 2.46 comes from the vibration at 188 cm⁻¹ (kinetic energy 67% S and 23% Fe), 2.45 from that at 146 cm⁻¹ (55% S and 39% Fe) and 1.53 from that at 126 cm⁻¹ (45% S, 36% La and 10% Ga). The lowest vibration that adds 0.1 or more is at 50 cm⁻¹ (79% La and 17% S), and adds 0.45. The polar vibrations' mean frequency, weighted by what each adds and taken over inverse squares, is 128 cm⁻¹.", "The lowest optical vibration's kinetic energy is 79% La and 17% S, and the highest one's 76% S and 23% Ga.", "Where the gap without exact exchange is narrow or closed, as it is here, HSE06's electronic permittivity can be far off.", "Whether it has a gap depends on its magnetic state, since it is a metal in at least one other that was tried.", "For comparison, the crystal was relaxed again and calculated wholly in PBEsol, with a U of 3.5 eV on Fe. Its volume there is 4.2% smaller. That gives a mean electronic permittivity of 7.85 and a static one of 19.1, with the lowest vibration at 51 cm⁻¹. That relaxation, and any run in PBEsol with phonons or Berry phases, count in this record's times, but not in its values.", "The remaining notes are on the crystal's structure and ground state.", "The magnetic order is undecided, since the states that were compared may fill their orbitals differently.", "A distortion to a lower symmetry strains the crystal by up to 0.6% and shifts atoms by up to 0.04 Å, which is averaged out in the structure that is given.", "Without a U, the gap in r²SCAN of a compound with moments on an open d shell can be several times too narrow."]}, "run_times": {"this_property": ["r²SCAN finite-difference Γ-point phonons with their ground state (24 atoms, 45 k-points, spin-polarised): 2.1 h on 16 vCPUs (AMD EPYC).", "r²SCAN single point with Berry-phase polarisation, 73 runs (24 atoms, 96 k-points, spin-polarised): 4.7 to 12 min each on 16 vCPUs, summing to 7.6 h.", "HSE06 single point (24 atoms, 16 k-points, spin-polarised): 5.4 min on 16 vCPUs (AMD EPYC).", "HSE06 DFPT permittivity and Born charges with their ground state (24 atoms, 16 k-points, spin-polarised): 2.3 h on 32 vCPUs (AMD EPYC).", "PBEsol+U single point, 5 runs (spin-polarised): from 62 s (24 atoms, 80 k-points) to 2.7 min (48 atoms, 40 k-points) on 16 vCPUs, summing to 8.0 min.", "PBEsol+U search for the lowest filling of the orbitals, with its SCF unconverged (48 atoms, 4 k-points, spin-polarised, light settings): 8.3 min on 4 vCPUs (AMD EPYC).", "PBEsol+U single point with band energies, 4 runs (24 atoms, 80 k-points, spin-polarised): from 91 s (bands at 52 k-points) to 2.3 min (bands at 70 k-points) on 16 vCPUs (AMD EPYC), summing to 7.5 min.", "PBEsol+U DFPT permittivity and Born charges with their ground state (24 atoms, 16 k-points, spin-polarised): 6.4 min on 16 vCPUs (AMD EPYC).", "PBEsol+U DFPT permittivity and Born charges with their ground state (24 atoms, 32 k-points, 256-point k-mesh for the field's response in a reduced basis, spin-polarised): 22 min on 32 vCPUs (Intel Xeon).", "PBEsol+U relaxation (48 atoms, 12 k-points, spin-polarised, 6 steps): 2.0 min on 16 vCPUs (AMD EPYC).", "PBEsol+U DFPT Γ-point phonons, permittivity and Born charges with their ground state (24 atoms, 32 k-points, 256-point k-mesh for the field's response in a reduced basis, spin-polarised): 2.3 h on 32 vCPUs (Intel Xeon).", "Together these used 324 vCPU-hours."]}}